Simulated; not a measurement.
{"material": "amorphous Ge₃₆Te₆₄", "nominal_atomic_percent": {"Ge": 36.0, "Te": 64.0}, "how_its_cells_were_made": "A learned potential (a NEP) cooled 6 melts of about 100 atoms (starting temperature 1200 K) at 0.7 to 2.1 K/ps, under 0.3 GPa, and another, PET-MAD, annealed them. VASP, in r²SCAN+rVV10 without spin, then relaxed each glass's atoms and volume at 0 K. The melts were cooled under a load, which was chosen to bring six trial glasses near their measured densities. So fast a quench leaves more disorder than a real glass has, and the composition may really crystallise or unmix.", "cell": "Number 4 of 6. One cell's values scatter about the glass's.", "atoms_in_the_cell": {"Ge": 36, "Te": 64}, "structure": {"method": "A learned potential's quench, last relaxed in r²SCAN+rVV10 by our DFT code.", "cubic_cell_side_angstrom": 14.884, "positions_angstrom": {"Ge": [[4.37, 14.23, 9.29], [10.03, 4.67, 10.73], [5.52, 11.4, 1.1], [1.63, 9.86, 4.88], [8.94, 11.72, 6.28], [6.87, 12.77, 13.18], [3.31, 10.5, 13.61], [4.97, 0.9, 0.45], [5.2, 7.47, 11.65], [11.7, 13.85, 2.14], [4.9, 2.13, 4.53], [5.14, 10.72, 5.4], [12.44, 14.36, 9.42], [9.17, 7.68, 13.58], [13.29, 12.21, 3.32], [6.36, 4.04, 14.31], [11.88, 0.14, 5.6], [14.1, 5.82, 9.82], [4.08, 7.15, 6.82], [9.25, 9.97, 10.56], [7.95, 7.63, 6.89], [9.16, 6.26, 2.86], [12.42, 6.88, 12.33], [0.55, 12.65, 11.18], [5.05, 2.68, 10.9], [2.98, 9.41, 9.42], [1.8, 0.37, 2.48], [14.27, 13.91, 14.62], [3.2, 3.77, 1.81], [11.97, 3.09, 10.59], [12.66, 8.19, 4.7], [9.7, 3.64, 5.11], [9.17, 10.53, 2.3], [8.02, 14.34, 9.79], [13.14, 2.88, 8.29], [0.76, 5.42, 14.27]], "Te": [[11.6, 0.71, 11.57], [2.28, 12.31, 5.3], [10.43, 14.45, 7.74], [5.83, 0.19, 11.51], [7.57, 14.77, 0.4], [10.46, 5.25, 13.35], [7.1, 12.75, 2.74], [1.12, 8.28, 6.91], [2.54, 3.55, 4.36], [12.78, 0.89, 0.75], [7.84, 2.08, 6.14], [4.11, 12.96, 14.35], [0.75, 10.7, 12.92], [3.7, 6.48, 9.48], [2.61, 1.98, 10.18], [7.66, 9.57, 4.93], [7.8, 7.72, 10.78], [13.38, 9.17, 7.16], [4.76, 0.68, 6.85], [5.28, 9.35, 7.79], [10.05, 6.33, 5.42], [4.15, 4.01, 12.93], [3.83, 8.6, 4.14], [8.66, 3.08, 8.73], [10.39, 8.01, 1.35], [11.2, 9.4, 12.27], [9.71, 3.68, 2.48], [7.4, 10.4, 14.46], [0.18, 8.08, 10.72], [14.52, 0.68, 8.44], [13.14, 11.98, 10.08], [12.25, 2.87, 5.71], [13.25, 5.46, 2.15], [11.01, 11.02, 4.5], [9.2, 12.51, 11.48], [14.43, 9.66, 3.16], [0.86, 12.96, 1.7], [2.03, 7.14, 12.59], [12.98, 11.61, 14.33], [1.66, 2.09, 0.53], [11.55, 6.48, 9.45], [0.8, 14.83, 12.59], [14.85, 6.5, 4.17], [6.2, 5.8, 5.73], [6.44, 12.61, 8.5], [9.96, 0.06, 3.77], [13.8, 7.24, 0.08], [0.68, 1.15, 4.69], [6.78, 6.6, 14.72], [4.32, 14.75, 2.96], [3.63, 9.55, 1.3], [10.41, 12.38, 0.41], [8.16, 2.35, 13.53], [5.84, 3.14, 1.84], [2.89, 2.71, 7.54], [6.52, 6.57, 2.76], [10.17, 10.03, 8.1], [4.83, 10.19, 11.46], [6.24, 4.4, 9.26], [2.24, 12.43, 9.22], [0.14, 4.64, 7.69], [14.27, 13.45, 5.45], [2.91, 6.16, 0.95], [14.17, 4.03, 11.72]]}}, "density": {"method": "The volume that VASP's r²SCAN+rVV10 gave after the learned potential's quench.", "known_error": "It was about 4% under the measured density in 32 chalcogenide glasses and films.", "g_per_cm3": 5.43}, "thermal_conductivity": {"method": "Calculated by the harmonic theory of Allen and Feldman, in r²SCAN+rVV10 without spin, by our plane-wave PAW DFT code. That relaxed the cell's atoms again at its volume, to 0.003 eV/Å, and found its force constants by perturbation theory, at 300 eV and Γ. They were interpolated to 4×4×4 wavevectors. The long-ranged forces of the Born charges are left out in this cell, where the filled and empty levels at that k-point, which may be a defect's, lie within 0.5 eV, and the levels there are smeared by 0.05 eV. A mode's diffusivity sums its couplings to the others by the heat flux, and we gave that sum's delta function a Gaussian's standard deviation of 0.29 meV, which is four spacings of the lower half of the modes. The modes have Bose–Einstein statistics, and the structure is frozen at every temperature. Anharmonicity, the long free paths of sound waves, any electrons' heat and a film's interfaces are left out.", "known_error": "It usually reads low, and it failed its check on changes. For about 35 chalcogenide glasses and films at room temperature, it gave a median of about 0.75 of the measured value, and 0.6 to 1.15 for eight in ten. Most bulk selenides read about 0.7, as did Ge₂Sb₂Te₅, the best-measured film, while one laboratory's films and two Te-rich glasses mostly read high. It followed the changes among bulk Ge–Ga–Se glasses, but among like tellurides it did worse than assuming none. Other temperatures are unchecked, and many such glasses soften or crystallise below 600 K.", "cautions": ["Some of these results are doubtful; see the notes after them."], "at_300_k_w_per_m_k": 0.151, "along_x_y_and_z_at_300_k_w_per_m_k": [0.153, 0.131, 0.171], "by_temperature_w_per_m_k": {"100 K": 0.142, "150 K": 0.148, "200 K": 0.15, "250 K": 0.151, "300 K": 0.151, "400 K": 0.152, "500 K": 0.152, "600 K": 0.152}, "notes_on_the_results": {"cautions": ["In this cell, some interpolated modes away from Γ are imaginary, and are left out."]}}, "notes_on_the_results": {"remarks": ["2 of the 6 melts showed Bragg peaks at first, and ended amorphous only when cooled again, faster."]}, "run_times": ["r²SCAN+rVV10 relaxation, perturbation theory and Allen–Feldman sums in our DFT code (100 atoms): 2,696 s on 16 vCPUs (AMD EPYC)."]}